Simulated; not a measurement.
{"property": "capture of carriers at a defect's level", "host": "monoclinic HfO₂", "formula": "HfO2", "space_group": "P2_1/c", "defect": "Sn on a site of Hf next to an interstitial Cu", "symbol": "Sn_Hf–Cu_i", "level": "(-2/-3)", "series": ["Capture at the levels of Sn_Hf–Cu_i in monoclinic HfO₂", "Capture at the (-2/-3) level of Sn_Hf in monoclinic HfO₂, alone and with a neighbouring defect", "Capture at the (-2/-3) level of Cu_i in monoclinic HfO₂, alone and with a neighbouring defect"], "method": "Every value is calculated by DFT, and not measured, in our plane-wave PAW DFT code. Each is under its method's name: the screened hybrid HSE06; DD-r²SCAN, which is r²SCAN with a share of 1/ε∞ = 0.22 of unscreened exact exchange; the middle-range hybrid HISS; or plain r²SCAN, whose gap is too narrow. The cell has 144 sites, on r²SCAN's lattice, with one mean-value k-point and smooth cutoffs centred on 510 eV (HSE06 and HISS) and 540 eV (DD-r²SCAN and r²SCAN). Each charge's start came from a search of many sites, shapes and spins in r²SCAN and HSE06, on an earlier build. HSE06 relaxed those starts. To find two states that a downhill path joins, one charge's structure is then given the other charge and relaxed. Each method relaxed both states at those spins, and followed each along the line through the minima, with closed shells kept unpolarised. Lower electronic states were searched for at both minima's structures, and not at the other points. The points take a looser SCF tolerance than the default, which moved a test's energy by under 0.2 meV. Where the carrier leaves its orbital on the defect, the difference of the two curves is extended as a straight line. Levels have Kumagai and Oba's correction (Phys. Rev. B 89, 195205), and count from that method's own band edges. The ions beyond the cell are added, as a second vibration that a point charge displaces, to the relaxation energies, Huang–Rhys factors, light, barriers and cross-sections. Cross-sections follow Alkauskas, Yan and Van de Walle (Phys. Rev. B 90, 075202), on each method's anharmonic curves. All take HSE06's electron–phonon coupling with the bands within 26 meV of the edge, uncorrected for the cell's charge, and a point charge's Sommerfeld factor at HSE06's harmonic mean mass. That analysis is by our own code. There is no spin–orbit coupling, dispersion term, vibrational entropy or narrowing of the gap by vibrations.", "lab_check": {"result": "This kind missed most of the marks that were set before it was compared with measurements. Only its levels passed. The figures are HSE06's, mostly for Si, Ge and GaN, and no gate oxide or silicon nitride was checked.", "levels": "Passed in HSE06 and DD-r²SCAN, and missed in the other two. 55 of 57 were found, and missed by 0.13 eV on average (10% of the gap), and by up to 0.67. DD-r²SCAN's missed by 0.13, HISS's by 0.18 and r²SCAN's by 0.28. Differences within a host missed by 0.14 eV, which is 90% of their mean size, though those over 0.2 eV had the right sign in 93% of pairs. The only three in oxides (Ga₂O₃ and ZnO) were all about 0.4 eV too shallow (34 to 71% of their depth). HSE06's gaps of GaN and AlN are 8% too narrow, and the other hybrids' 5 to 16% too wide. Oxides' gaps may be further off.", "relaxation_energies": "Missed. 20 were too large by 0.17 eV on average (53% of the measured mean), as an offset and not a factor, and the other hybrids' were larger still. In GaN about 0.07 eV of that comes from how the measured ones are defined. Changes within a host were good to 28%, and those over 0.1 eV had the right sign in 96% of pairs. Ten phonon energies were 37% too low, largely as they leave out the ions beyond the cell.", "light": "Missed. All 16 energies were too low, by 0.45 eV on average (17%; DD-r²SCAN's missed by 12% and HISS's by 11%) and by up to 1.3 in ZnO, though changes over 0.2 eV within a host all had the right sign. Ten widths in GaN were within 11% on average, but their order was unreliable.", "cross_sections": "Missed badly. 30 of 44 got a value. The 16 that release under three times their relaxation energy were off by a median factor of 10, and by up to 10⁵. The other 14 were off by a median factor of about 6,000, and by up to 10¹⁰ or more, nearly all too low, as were all 7 at attractive centres.", "barriers": "Missed. The cross-sections' own had a value for only 11, which missed by 0.02 eV on average, or as much as their size. Of the 16 classical barriers on the curves, 8 were under 0.1 eV, and the rest were 0.12 to 2.3 eV. So a high barrier or a small cross-section here doesn't show that the real capture is slow."}, "known_error": "A random sample, of 69 levels of 25 defects, was repeated in HSE06 in a cell about twice as large, at one k-point. In gaps over 2 eV the levels moved by 0.3% of the gap on average, the relaxation energies by 1.5% of their mean and the barriers by 5% of theirs. In narrower gaps those were 1.3%, 7% and 27%, the last mostly in a few cases. Cross-sections typically moved under twofold, but at worst by over 10⁵ (in Ge). By the later, fuller set of those repeats, about one in nine distances between the minima, and one in seven Huang–Rhys factors, moved by 10% or more. Searching 26 crossings in all coordinates changed their barriers by about 20% of their mean, and lowered 5 by over 0.1 eV. In a small cell, VASP's HSE06 repeated 172 sums of the two relaxation energies to 0.3% of their mean in the wider gaps, and to 0.5% in the narrower. In one more it ended in another electronic state, and was 55% higher. A barrier that rests on an extended curve is rough. Searching 61 defects again, with three times the random moves, found a lower state at 7 of their 183 stable charges (4%).", "definitions": "Q is the mass-weighted distance along the straight line from the higher charge's minimum (x = 0) to the lower's (x = 1). A charge's relaxation energy is its energy at the other's structure above its own minimum. Its phonon energy is from the cell's curvature along Q about that minimum, and its Huang–Rhys factor counts the phonons in its relaxation. A barrier on the curves is the least classical energy at which the two states meet, with the carrier at its band's edge. Tunnelling or a crossing off the line can make a real activation energy far lower, and a repulsive centre's field adds to it. Marcus's is (released − λ)²/4λ, for the mean relaxation energy λ, where the two are within twofold. A capture is inverted if it releases more than the final charge's relaxation energy. Light's energies are vertical ones, between the level and that band's edge. They're given where they lie in the gap and both charges keep the carrier on the defect, and don't show that it glows. A width is at half height, for a Gaussian. It takes one vibration along the line for all those in the cell, and so is narrower than they would give wherever soft and stiff ones both take part. A cross-section is for direct capture by many phonons alone, into one final structure, and is the coefficient over √(3kT/m), with the density-of-states mass. It leaves out capture through excited or hydrogen-like states, other vibrations, Auger capture and light, so a real one can be far larger. The carrier is taken to be in its band, though many oxides trap holes by themselves. A host's atom between the sites, with an empty site beside it, has sometimes just swung aside by about 1 Å, with its bonds whole. A small v is a vacancy.", "notes_with_values_in_HSE06_unless_they_name_another_method": ["In this host HSE06 traps a hole with no defect, about 0.11 eV from its band's edge. So a defect binds one only by as much as its level is deeper than that.", "Some of these results are doubtful; see the notes after them."], "band_gap_eV": {"HSE06": 5.72, "DD-r²SCAN": 6.58, "HISS": 6.58, "r²SCAN": 4.59}, "level_above_valence_band_eV": {"HSE06": 5.04, "DD-r²SCAN": 5.58, "HISS": 5.8, "r²SCAN": 4.19}, "distance_between_the_minima_u½Å": {"HSE06": 2.86, "DD-r²SCAN": 2.95, "HISS": 2.93, "r²SCAN": 2.88}, "longest_move_of_an_atom_Å": {"HSE06": 0.18, "DD-r²SCAN": 0.18, "HISS": 0.18, "r²SCAN": 0.18}, "part_of_each_relaxation_energy_from_ions_beyond_the_cell_eV": 0.28, "states": [{"charge": -2, "net_spin_μB": 1, "structure_in_HSE06": "One Cu lies between the sites, with 4 O at 2.00 to 2.38 Å, 1 Sn at 2.53 Å and 3 Hf at 2.67 to 2.81 Å. One Sn lies on a 7-fold site of Hf, with 6 O at 2.06 to 2.61 Å and 1 Cu at 2.53 Å. Those two atoms are 2.53 Å apart.", "relaxation_energy_eV": {"HSE06": 0.96, "DD-r²SCAN": 0.99, "HISS": 1.03, "r²SCAN": 0.88}, "phonon_energy_meV": {"HSE06": 26, "DD-r²SCAN": 26, "HISS": 27, "r²SCAN": 24}, "Huang_Rhys_factor": {"HSE06": 29.0, "DD-r²SCAN": 31.0, "HISS": 31.0, "r²SCAN": 28.0}}, {"charge": -3, "net_spin_μB": 0, "structure_in_HSE06": "One Cu lies between the sites, with 4 O at 2.02 to 2.58 Å, 1 Sn at 2.58 Å and 4 Hf at 2.60 to 2.76 Å. One Sn lies on a 7-fold site of Hf, with 6 O at 2.09 to 2.56 Å and 1 Cu at 2.58 Å. Those two atoms are 2.58 Å apart.", "relaxation_energy_eV": {"HSE06": 0.94, "DD-r²SCAN": 0.99, "HISS": 1.02, "r²SCAN": 0.85}, "phonon_energy_meV": {"HSE06": 27, "DD-r²SCAN": 27, "HISS": 28, "r²SCAN": 26}, "Huang_Rhys_factor": {"HSE06": 28.0, "DD-r²SCAN": 29.0, "HISS": 30.0, "r²SCAN": 25.0}}], "electron_capture": {"reaction": "Sn_Hf–Cu_i(-2) + e⁻ → Sn_Hf–Cu_i(-3)", "centre": "repulsive", "energy_released_eV": {"HSE06": 0.68, "DD-r²SCAN": 1.0, "HISS": 0.78, "r²SCAN": 0.39}, "barrier_on_the_curves_eV": {"HSE06": 0.02, "DD-r²SCAN": 0.0, "HISS": 0.02, "r²SCAN": 0.07}, "Marcus's_barrier_eV": {"HSE06": 0.02, "DD-r²SCAN": 0.0, "HISS": 0.02, "r²SCAN": 0.06}, "absorbed_light_that_frees_the_carrier_eV": {"HSE06": 1.64, "DD-r²SCAN": 2.0, "HISS": 1.81, "r²SCAN": 1.27}, "direct_multiphonon_cross_section_at_300_K_cm²": {"HSE06": 1.7e-18, "DD-r²SCAN": 4.2e-18, "HISS": 2.1e-18, "r²SCAN": 2.8e-19}, "its_range_among_the_hybrids_in_decades": 0.4, "in_HSE06": {"coupling_eV_per_u½Å": 0.032, "coupling_taken_at": "Sn_Hf–Cu_i(-3)", "Sommerfeld_factor_at_300_K": 0.00016, "coefficient_at_300_K_cm³_per_s": 1.6e-11, "cross_section_cm²": {"150 K": 1.3e-19, "450 K": 5.6e-18}, "its_activation_energy_near_300_K_eV": 0.08}}, "hole_capture": {"reaction": "Sn_Hf–Cu_i(-3) + h⁺ → Sn_Hf–Cu_i(-2)", "centre": "attractive", "energy_released_eV": {"HSE06": 5.04, "DD-r²SCAN": 5.58, "HISS": 5.8, "r²SCAN": 4.19}, "barrier_rests_on_an_extended_curve_in": "HSE06, DD-r²SCAN, HISS and r²SCAN", "barrier_on_the_curves_eV": {"HSE06": "over 2.5", "DD-r²SCAN": "over 2.5", "HISS": "over 2.5", "r²SCAN": "over 2.5"}, "Marcus's_barrier_eV": {"HSE06": "over 2.5", "DD-r²SCAN": "over 2.5", "HISS": "over 2.5", "r²SCAN": "over 2.5"}, "emitted_light_eV": {"HSE06": 4.08, "DD-r²SCAN": 4.58, "HISS": 4.77, "r²SCAN": 3.31}, "its_width_at_0_K_eV": {"HSE06": 0.47, "DD-r²SCAN": 0.48, "HISS": 0.49, "r²SCAN": 0.45}, "absorbed_light_that_frees_the_carrier_eV": {"DD-r²SCAN": 6.56}, "doubts_on_the_cross_section": "In HSE06 the capture releases over three times its relaxation energy, where one vibration gives far too little, and other routes usually take over. An attractive centre often captures much faster through its hydrogen-like states.", "direct_multiphonon_cross_section_at_300_K_cm²": {"HSE06": "under 1e-24", "DD-r²SCAN": "under 1e-24", "HISS": "under 1e-24", "r²SCAN": "under 1e-24"}, "in_HSE06": {"coupling_eV_per_u½Å": 0.011, "coupling_taken_at": "Sn_Hf–Cu_i(-2)", "Sommerfeld_factor_at_300_K": 45.0}}, "agreement_between_methods": {"the_level_lies": {"in the gap's upper half": "HSE06, DD-r²SCAN, HISS and r²SCAN"}, "the_lower_barrier_on_the_curves_is": {"the electron's": "HSE06, DD-r²SCAN, HISS and r²SCAN"}, "the_electron's_capture_is": {"not inverted": "HSE06, HISS and r²SCAN", "inverted": "DD-r²SCAN"}, "the_hole's_capture_is": {"inverted": "HSE06, DD-r²SCAN, HISS and r²SCAN"}, "range_of_λ_among_the_hybrids_as_percent_of_its_mean": 8}, "atoms_in_HSE06": {"orbital_that_takes_the_carrier": "By Löwdin's projections at x = 0.5 and one k-point, which can make like atoms differ, it has 19% on Cu1 (mostly s), 18% on Hf2 (mostly d), 13% on Hf4 (mostly d), 12% on Hf3 (mostly d) and 6% on O1 (mostly p), and 4% on the half of the atoms that is furthest from the defect.", "bonds_and_near_distances_that_change_most_Å_from_-2_to_-3": ["O7–Cu1 2.380 → 2.584", "Hf4–Cu1 2.865 → 2.691", "O6–Cu1 2.368 → 2.457", "O1–Cu1 2.000 → 2.086", "Hf2–Cu1 2.673 → 2.602", "Hf4–O9 2.181 → 2.250"], "columns": "atom | place at x = 0, in Å from the defect's middle | move to x = 1, in Å | moments at x = 0 and 1, in μB | Bader charges likewise", "nearest_atoms": ["Sn1 | 0.23 1.24 0.09 | 0.03 -0.07 -0.02 | 0.02 0.00 | 1.54 1.51", "Cu1 | -0.23 -1.24 -0.09 | -0.04 -0.11 -0.01 | 0.21 0.00 | 0.23 -0.15", "O1 | -1.08 -2.71 0.97 | -0.10 -0.10 0.11 | 0.07 0.00 | -1.34 -1.35", "O2 | -1.80 0.05 -0.13 | 0.04 -0.04 0.01 | 0.00 0.00 | -1.34 -1.34", "O3 | -0.89 2.78 0.86 | 0.00 -0.06 0.01 | 0.00 0.00 | -1.35 -1.36", "O4 | -0.56 1.83 -1.86 | 0.01 0.00 0.01 | 0.00 0.00 | -1.36 -1.36", "O5 | 1.97 2.34 -0.98 | 0.04 0.03 -0.03 | 0.01 0.00 | -1.41 -1.41", "O6 | 1.05 -0.57 1.79 | -0.04 0.03 0.04 | 0.01 0.00 | -1.38 -1.39", "O7 | 1.75 -0.66 -1.27 | 0.14 -0.04 -0.08 | 0.07 0.00 | -1.36 -1.35", "O8 | 1.50 2.24 1.89 | 0.01 0.00 0.00 | 0.01 0.00 | -1.40 -1.40", "Hf1 | -2.79 -1.53 0.62 | 0.01 -0.02 0.02 | 0.01 0.00 | 2.71 2.69", "Hf2 | 0.74 -1.96 -2.48 | -0.01 0.01 0.05 | 0.17 0.00 | 2.63 2.57", "Hf3 | 2.50 -1.50 0.55 | -0.08 0.00 -0.04 | 0.09 0.00 | 2.71 2.65", "Hf4 | 0.29 -4.05 0.10 | -0.02 0.07 -0.02 | 0.10 0.00 | 2.69 2.61", "O9 | 0.92 -5.58 1.53 | 0.01 0.01 0.01 | 0.00 0.00 | -1.41 -1.41"]}, "curves_in_HSE06": {"columns": "x | Q in u½Å | the cell's energy in eV above its own minimum, of Sn_Hf–Cu_i(-2) | of Sn_Hf–Cu_i(-3). Brackets mark a point that the curve leaves out, as one charge's electrons are changing their state there or before it, and a dash one that wasn't obtained.", "points": ["-2.95 | -8.45 | (3.795) | –", "-1.75 | -5.01 | (1.083) | –", "-0.97 | -2.78 | 0.545 | (1.734)", "-0.46 | -1.30 | 0.134 | (1.240)", "0.00 | 0.00 | 0.000 | 0.661", "0.25 | 0.72 | 0.042 | 0.386", "0.50 | 1.43 | 0.169 | 0.176", "0.75 | 2.15 | 0.381 | 0.045", "1.00 | 2.86 | 0.675 | 0.000", "1.44 | 4.13 | 1.384 | 0.146", "1.89 | 5.42 | 2.329 | 0.606", "2.35 | 6.73 | (3.523) | 1.404", "2.83 | 8.10 | – | 2.604"]}, "host_crystal": {"primitive_cell_Å": ["5.1136 0.0000 -0.0068", "0.0000 5.1816 0.0000", "-0.8647 0.0000 5.2237"], "supercell_matrix": [[-1, 2, -1], [1, 2, 1], [2, -1, -1]], "nearest_image_Å": 12.4, "means_over_directions_in_r²SCAN": {"optical_permittivity": 4.55, "static_permittivity": 17.6, "mean_longitudinal_optical_phonon_meV": 83}, "masses_of_one_band_and_valley_in_HSE06": {"electron": {"density_of_states": 1.6, "harmonic_mean": 1.3}, "hole": {"density_of_states": 3.1, "harmonic_mean": 2.7}}}, "notes_on_the_results": {"notes_with_values_in_HSE06_unless_they_name_another_method": ["Sn_Hf–Cu_i(-2) is never the lowest charge (a negative U), by at least 0.19 eV: -1 and -3 are equal at 5.23 eV from the valence band's edge.", "The search for starts, in HSE06 or r²SCAN, met a state well under its own lowest Sn_Hf–Cu_i(-3), at this charge or another, in which the host had rearranged further or another defect had formed. That state wasn't taken as a start."]}, "run_times": ["HSE06 relaxation and search for lower electronic states in our DFT code, 3 runs (145 atoms): 34 to 45 s each on one H100.", "HSE06 in our DFT code: both charges' relaxations, the points of both curves, and the searches for lower electronic states (145 atoms): 255 s on one H100.", "HSE06 relaxation of the perfect supercell, and band edges in the primitive cell, in our DFT code (144 atoms): 19 s on one H200.", "HSE06 electron–phonon couplings with the band edges in our DFT code (145 atoms): 167 s on one H100.", "DD-r²SCAN in our DFT code: both charges' relaxations, the points of both curves, and the searches for lower electronic states (145 atoms): 357 s on one H100.", "DD-r²SCAN relaxation of the perfect supercell, and band edges in the primitive cell, in our DFT code (144 atoms): 17 s on one H200.", "HISS in our DFT code: both charges' relaxations, the points of both curves, and the searches for lower electronic states (145 atoms): 333 s on one H100.", "HISS relaxation of the perfect supercell, and band edges in the primitive cell, in our DFT code (144 atoms): 49 s on one H200.", "r²SCAN in our DFT code: both charges' relaxations, the points of both curves, and the searches for lower electronic states (145 atoms): 1,417 s on 32 vCPUs (AMD EPYC 9755).", "r²SCAN relaxation of the perfect supercell, and band edges in the primitive cell, in our DFT code (144 atoms): 20 s on 32 vCPUs (AMD EPYC)."]}